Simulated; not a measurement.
{"formula": "Cs2AgF4", "space_group": "Cmce", "property": "relaxed structure and formation energy", "method": {"name": "r²SCAN", "program": "dft", "known_error": "On oxides and halides in our tests, it missed measured formation enthalpies by 0.07 eV per atom and volumes by 1% on average. Its competing phases and elements may have used any of our builds. Put on one zero, their energies agreed within 0.13 meV per atom in nine of ten, but about one magnetic run in fifty ended in another state."}, "notes": ["The hull is built from a list of measured and predicted phases of these elements, in the same method. Most of those were relaxed by a learned potential and then loosely by DFT, which in a few left the potential's cell as it was.", "In our tests the cohesive energies of 22 transition metals missed by 0.4 eV per atom on average, and a compound carries its elements' errors in proportion.", "A label such as F1 counts that element's sites, in the structure's order.", "The formation energy is relative to bcc Cs, fcc Ag and F₂ molecules.", "r²SCAN can choose the wrong magnetic order, or give one to a crystal that really has none."], "caution": "Some of these results are doubtful; see the notes after them.", "values": {"formation_energy_eV_per_atom": -2.323, "energy_above_hull_meV_per_atom": 0, "cohesive_energy_eV_per_atom": 3.43, "band_gap_eV": 0.76, "gap_is_direct": false, "least_direct_gap_eV": 1.31, "density_g_per_cm3": 5.02, "volume_Å3_per_atom": 21.26, "magnetic_order": "ferromagnetic", "kind_of_order_is_decided_in_this_method": false, "net_moment_μB_per_formula_unit": 1.0, "dimensions_of_bonding": 3, "is_polar": false, "nearest_neighbours_Å": {"Ag–F": 2.1, "Cs–F": 2.98}, "neighbours": {"Cs": "9 F (1 at 2.98, 4 at 3.07 and 4 at 3.23 Å)", "Ag": "6 F (2 at 2.10, 2 at 2.13 and 2 at 2.46 Å) [AgF₆ octahedron, uneven bonds]", "F1": "1 Ag at 2.13 Å and 5 Cs (1 at 2.98 and 4 at 3.23 Å)", "F2": "2 Ag at 2.10 and 2.46 Å (180° apart) and 4 Cs at 3.07 Å"}, "shortest_distances_of_other_pairs_Å": {"Cs–Ag": 3.82}, "lowest_mixture_of_other_formulas": [{"formula": "Cs3Ag2F7", "space_group": "Ccce", "share_of_atoms": 0.857, "formation_energy_eV_per_atom": -2.225, "structure_is_by_analogy": true}, {"formula": "CsF", "space_group": "Fm-3m", "share_of_atoms": 0.143, "formation_energy_eV_per_atom": -2.856, "structure_is_from": "the Materials Project"}], "energy_above_that_mixture_meV_per_atom": -8}, "measured": ["The measured magnetic order is ferromagnetic, at 5 K, by SQUID magnetometry, on a powder (McLain et al., arXiv:cond-mat/0509194, 2005).", "The measured Curie temperature is about 15 K, by SQUID magnetometry, on a powder (McLain et al., arXiv:cond-mat/0509194, 2005).", "The measured Weiss temperature is 30 K, from the paramagnetic susceptibility (quoted by Radwanski and Ropka, arXiv:0804.4111, 2008).", "A real order can be non-collinear, or repeat over a longer distance than any of the few arrangements that are calculated.", "Measured on Cs2AgF4 (phase not stated): optical gap 2.2 eV (optical absorption).", "Measured on Cs2AgF4 (phase not stated): optical gap 2.2 eV (charge-transfer absorption, optical absorption).", "Measured: saturation moment per atom 0.1143 μB (K2NiF4-type layered perovskite, powder, 5 K, field-magnetization scan).", "Measured on Cs2AgF4 (I4/mmm): volume 21.27 Å³/atom (diffraction)."], "structure": {"cell": {"a": 14.309, "b": 6.45, "c": 6.45}, "sites": [["Cs", "8d", 0.3571, 0, 0], ["Ag", "4a", 0, 0, 0], ["F", "8d", 0.1491, 0, 0], ["F", "8f", 0, 0.2307, 0.2307]], "relaxed_in": "r²SCAN", "before_relaxation": {"source": "a calculated one from the Materials Project", "space_group": "Cmce", "cell": {"a": 14.291, "b": 6.435, "c": 6.434}, "sites": [["Cs", "8d", 0.3566, 0, 0], ["Ag", "4a", 0, 0, 0], ["F", "8d", 0.1494, 0, 0], ["F", "8f", 0, 0.2325, 0.2307]]}}, "notes_on_the_results": {"notes": ["DFT reaches this structure both by itself and after a learned potential has taken the relaxation's first steps. No distortion of lower symmetry was looked for, except any that an order of spins or orbitals brings, so the crystal may be unstable against one.", "Through its 6 F, Ag shares corners with 4 Ag (Ag–F–Ag 180°). That count leaves out Cs.", "Another structure of this formula, one from the Materials Project in space group I4/mmm, lies 12 meV per atom above the crystal.", "The magnetic order is undecided, since the lowest states are too close to rank with confidence.", "The band gap runs from the top of the valence bands at Γ in the majority spin to the bottom of the conduction bands at the zone-boundary point k = (1, 0, 0.5) in the other. The least direct gap within one spin lies at a point near k = (0, 0.2, 0.24). Here k is in the reciprocal axes of the conventional cell.", "Without a U, the gap in r²SCAN of a compound with moments on an open d shell can be several times too narrow."]}, "run_times": {"relaxation_and_ground_state": ["r²SCAN single point, 9 runs (14 atoms): from 12 s (64 k-points, light settings) to 23 s (100 k-points, spin-polarised, light settings) on 4 vCPUs, summing to 3.0 min.", "r²SCAN single point, 11 runs (spin-polarised): from 12 s (28 atoms, 32 k-points, light settings) to 56 s (56 atoms, 64 k-points, light settings) on 16 vCPUs, summing to 3.5 min.", "r²SCAN relaxation, 2 runs (14 atoms, spin-polarised): 7 s (36 k-points, 2 steps) and 14 s (72 k-points, 8 steps) on 16 vCPUs (Intel Xeon).", "r²SCAN single point with band energies, 4 runs (14 atoms, 128 k-points, spin-polarised): from 9 s (bands at 45 k-points) to 25 s (bands at 97 k-points) on 16 vCPUs, summing to 57 s.", "Together these used 89 vCPU-minutes."]}}